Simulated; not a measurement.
{"formula": "Y5RuCu4", "space_group": "P4/mmm", "property": "electric field gradients and quadrupole couplings", "method": {"name": "r²SCAN", "program": "dft", "known_error": "In our tests on 74 crystals, 83 quadrupole couplings of various elements lay typically 10% from the measured ones, and within 25% four times in five, though small ones can be far off."}, "caution": "Some of these results are doubtful; see the notes after them.", "structure": {"cell": {"a": 3.443, "c": 17.334}, "sites": [["Y", "1a", 0, 0, 0], ["Y", "2g", 0, 0, 0.2009], ["Y", "2g", 0, 0, 0.4045], ["Ru", "1d", 0.5, 0.5, 0.5], ["Cu", "2h", 0.5, 0.5, 0.0992], ["Cu", "2h", 0.5, 0.5, 0.3011]], "relaxed_in": "r²SCAN", "starting_structure": "a calculated one from the Alexandria database"}, "values": {"sites": null}, "ground_state": {"method": "r²SCAN", "program": "dft", "energy_above_hull_meV_per_atom": 14, "magnetic_order": "none"}, "notes_on_the_results": {"notes": ["The gradients are for atoms at rest. Vzz is the tensor's principal value of largest size, in 10²¹ V/m², and η its asymmetry. C_Q is the size of eQVzz/h, for ⁶³Cu, which has spin 3/2 and Q = −220 mb (Stone, IAEA, INDC(NDS)-0833, 2021). A site's number counts its element's sites in the structure's order. None is given as a value, since a gradient at Cu didn't settle.", "The gradient at Cu1 didn't settle, since its Vzz of about −0.05 changes by 0.07 on a coarser mesh of k-points.", "At Cu2, Vzz = −0.45 along c and η = 0, so ⁶³Cu has C_Q = 2.37 MHz and its NQR line at 1.18 MHz. A coarser mesh of k-points changes it by 21%.", "By Löwdin's projections, Cu2's d orbitals hold 9.71 electrons, and dxy + dx²−y² − (dxz + dyz)/2 − dz² is 0.00, with z along the axis of Vzz. These counts move charge from anions to cations, so they compare only between sites with like neighbours, and to about 0.03 electron. A positive imbalance makes Vzz more positive, but uneven p orbitals, which aren't counted, often outweigh it.", "Vzz at other sites: Y1 −0.10, Y2 −0.98, Y3 +0.92, Ru +2.66.", "At another element's site that isn't called unsure, a coarser mesh of k-points may change the gradient by up to a quarter, or by 0.04 × 10²¹ V/m² where it is small."]}, "run_times": {"this_property": ["r²SCAN single point with electric field gradients (10 atoms, 1,944 k-points): 21 s on 16 vCPUs (AMD EPYC).", "r²SCAN single point with electric field gradients (10 atoms, 900 k-points): 41 s on 4 vCPUs (AMD EPYC).", "r²SCAN single point (10 atoms, 392 k-points): 37 s on 4 vCPUs (AMD EPYC).", "Together these used 11 vCPU-minutes."]}}